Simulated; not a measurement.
{"formula": "Hf4Zn3In", "space_group": "Pmmm", "property": "electric field gradients and quadrupole couplings", "method": {"name": "r²SCAN", "program": "dft", "known_error": "In our tests on 74 crystals, 83 quadrupole couplings of various elements lay typically 10% from the measured ones, and within 25% four times in five, though small ones can be far off."}, "notes": ["The gradients are for atoms at rest. Vzz is the tensor's principal value of largest size. A coupling is the size of eQVzz/h, for the isotope's tabulated quadrupole moment Q (Stone, IAEA, INDC(NDS)-0833, 2021). A site's number counts its element's sites in the structure's order.", "Spin–orbit coupling is left out, which can move the gradients at and beside Hf and In. In our tests it moved some heavy elements' by next to nothing, and Bi's in Bi₂Se₃ by over half."], "caution": "The crystal's structure or ground state is in some doubt; see the notes after the results.", "values": {"sites": {"Hf1": {"Vzz_1e21_V_per_m2": 11.6, "asymmetry": 0.23, "isotope": "177Hf", "quadrupole_coupling_size_MHz": 946, "highest_NQR_line_MHz": 202}, "Hf2": {"Vzz_1e21_V_per_m2": 12.4, "asymmetry": 0.24, "isotope": "177Hf", "quadrupole_coupling_size_MHz": 1014, "highest_NQR_line_MHz": 216}, "Hf3": {"Vzz_1e21_V_per_m2": 12.2, "asymmetry": 0.09, "isotope": "177Hf", "quadrupole_coupling_size_MHz": 994, "highest_NQR_line_MHz": 213}, "Zn1": {"Vzz_1e21_V_per_m2": -3.27, "asymmetry": 0.35, "isotope": "67Zn", "quadrupole_coupling_size_MHz": 9.65, "highest_NQR_line_MHz": 2.83}, "Zn2": {"Vzz_1e21_V_per_m2": -3.48, "asymmetry": 0.09, "isotope": "67Zn", "quadrupole_coupling_size_MHz": 10.3, "highest_NQR_line_MHz": 3.08}, "In": {"Vzz_1e21_V_per_m2": -8.61, "asymmetry": 0.4, "Vzz_axis": "along a", "isotope": "115In", "quadrupole_coupling_size_MHz": 161, "highest_NQR_line_MHz": 26.4}}}, "structure": {"cell": {"a": 3.953, "b": 4.354, "c": 8.682}, "sites": [["Hf", "1a", 0, 0, 0], ["Hf", "1c", 0, 0, 0.5], ["Hf", "2r", 0, 0.5, 0.2402], ["Zn", "1f", 0.5, 0.5, 0], ["Zn", "2s", 0.5, 0, 0.2439], ["In", "1h", 0.5, 0.5, 0.5]], "relaxed_in": "r²SCAN", "starting_structure": "a calculated one from the Alexandria database"}, "ground_state": {"method": "r²SCAN", "program": "dft", "energy_above_hull_meV_per_atom": 65, "magnetic_order": "none"}, "notes_on_the_results": {"notes": ["By Löwdin's projections, In's p orbital along the axis of Vzz holds 0.91 electrons, and the two across it 0.97 each on average. These counts move charge from anions to cations, so they compare only between sites with like neighbours, and to about 0.03 electron. In our tests an imbalance of under 0.2 electron followed the gradient poorly.", "At Hf1, Hf2, Hf3, Zn1 and Zn2, a coarser mesh of k-points may change the gradient by up to a quarter, or by 0.04 × 10²¹ V/m² where it is small.", "The remaining notes are on the crystal's structure and ground state.", "The crystal's relaxation moved far from the starting structure."]}, "run_times": {"this_property": ["r²SCAN single point with electric field gradients, 2 runs (8 atoms): 25 s (1,248 k-points) and 47 s (2,688 k-points) on 16 vCPUs (Intel Xeon).", "r²SCAN single point (8 atoms, 576 k-points): 55 s on 4 vCPUs (Intel Xeon).", "Together these used 23 vCPU-minutes."]}}